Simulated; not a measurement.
{"formula": "Ti13Bi3", "space_group": "Amm2", "property": "relaxed structure and formation energy", "method": {"name": "r²SCAN", "program": "dft", "known_error": "On alloys and other crystals with few anions or none in our tests, it missed measured formation enthalpies by 0.05 eV per atom and volumes by 1.5% on average. Its competing phases and elements may have used any of our builds. Put on one zero, their energies agreed within 0.13 meV per atom in nine of ten, but about one magnetic run in fifty ended in another state."}, "notes": ["A learned potential took the relaxation's first steps, and DFT finished it. No distortion of lower symmetry was looked for, except any that an order of spins or orbitals brings, so the crystal may be unstable against one.", "The values with spin–orbit coupling rest on a further run, with no atom moved and the spins started along c. All the others leave it out. In our tests on four compounds of Pb, formation energies lay 0.12 eV per atom below measured enthalpies on average without the coupling, and 0.03 below with it.", "The hull is built from a list of measured and predicted phases of these elements, in the same method. Most of those were relaxed by a learned potential and then loosely by DFT, which in a few left the potential's cell as it was.", "In our tests the cohesive energies of 22 transition metals missed by 0.4 eV per atom on average, and a compound carries its elements' errors in proportion.", "Without spin–orbit coupling, which lowers free atoms of Tl, Pb, Bi and Po, the cohesive energy is too high.", "The states at the Fermi level are averaged over about 0.1 eV.", "A label such as Ti1 counts that element's sites, in the structure's order.", "The formation energy is relative to ω-Ti (lower in r²SCAN than its usual form) and rhombohedral Bi.", "Our list of phases has no other structure of this formula, so none was compared.", "r²SCAN can give a metal moments that are too large, or that the real one lacks, and can choose the wrong order."], "structure": {"cell": {"a": 7.459, "b": 8.771, "c": 9.243}, "sites": [["Ti", "2a", 0, 0, 0], ["Ti", "2a", 0, 0, 0.4747], ["Ti", "2b", 0.5, 0, 0.4836], ["Ti", "4c", 0.2508, 0, 0.2584], ["Ti", "4d", 0, 0.2272, 0.2367], ["Ti", "4e", 0.5, 0.2422, 0.7431], ["Ti", "8f", 0.2468, 0.2486, 0.4845], ["Bi", "2b", 0.5, 0, 0.0263], ["Bi", "4c", 0.2337, 0, 0.7234]], "relaxed_in": "r²SCAN", "before_relaxation": {"source": "a calculated one from the Alexandria database", "space_group": "Amm2", "cell": {"a": 7.642, "b": 8.665, "c": 9.077}, "sites": [["Ti", "2a", 0, 0, 0], ["Ti", "2a", 0, 0, 0.4579], ["Ti", "2b", 0.5, 0, 0.4746], ["Ti", "4c", 0.2557, 0, 0.2475], ["Ti", "4d", 0, 0.2285, 0.2237], ["Ti", "4e", 0.5, 0.2443, 0.7324], ["Ti", "8f", 0.2451, 0.249, 0.4731], ["Bi", "2b", 0.5, 0, 0.0086], ["Bi", "4c", 0.233, 0, 0.7137]]}}, "values": {"formation_energy_eV_per_atom": -0.089, "energy_above_hull_meV_per_atom": 53, "cohesive_energy_eV_per_atom": 4.32, "band_gap_eV": 0.0, "states_at_fermi_level_per_eV_per_atom": 0.57, "unenhanced_sommerfeld_coefficient_mJ_per_K2_per_mol_of_atoms": 1.34, "density_g_per_cm3": 6.86, "volume_Å3_per_atom": 18.9, "magnetic_order": "ferrimagnetic", "kind_of_order_is_decided_in_this_method": true, "net_moment_μB_per_formula_unit": 4.35, "formation_energy_with_spin_orbit_eV_per_atom": -0.068, "band_gap_with_spin_orbit_eV": 0.0, "states_at_fermi_level_with_spin_orbit_per_eV_per_atom": 0.57, "dimensions_of_bonding": 3, "is_polar": true, "nearest_neighbours_Å": {"Ti–Ti": 2.74, "Ti–Bi": 2.84}, "neighbours": {"Ti1 and Ti5": "10 Ti (8 at 2.74 to 3.03 and 2 at 3.40 to 3.41 Å) and 2 Bi at 2.96 to 3.09 Å", "Ti2": "10 Ti (8 at 2.74 to 2.97 and 2 at 3.40 Å) and 2 Bi at 2.88 Å", "Ti3": "10 Ti at 2.79 to 3.20 Å and 2 Bi at 2.98 Å [cuboctahedron]", "Ti4": "11 Ti at 2.74 to 3.36 Å and 1 Bi at 2.84 Å", "Ti6": "4 Bi (2 at 2.91, 1 at 3.02 and 1 at 3.37 Å) and 8 Ti at 2.92 to 3.20 Å", "Ti7": "9 Ti at 2.86 to 3.36 Å and 3 Bi (1 at 2.93, 1 at 3.11 and 1 at 3.27 Å)", "Bi1": "10 Ti at 2.84 to 3.37 Å and 2 Bi at 3.43 Å", "Bi2": "11 Ti at 2.88 to 3.27 Å and 2 Bi at 3.43 and 3.49 Å"}, "lowest_mixture_of_other_formulas": [{"formula": "Ti3Bi", "space_group": "C2/m", "share_of_atoms": 0.75, "formation_energy_eV_per_atom": -0.189, "structure_is_from": "our own calculations"}, {"formula": "Ti", "share_of_atoms": 0.25}], "energy_above_that_mixture_meV_per_atom": 53}, "run_times": {"relaxation_and_ground_state": ["The learned potential PET-MAD, first guess at the structure, which DFT may not use (16 atoms): 10 s on 4 vCPUs (AMD EPYC).", "r²SCAN single point (16 atoms, 32 k-points, spin-polarised): 73 s on 4 vCPUs (AMD EPYC).", "r²SCAN single point (16 atoms, 108 k-points, spin-polarised, light settings): 34 s on 16 vCPUs (AMD EPYC).", "r²SCAN relaxation (16 atoms, 128 k-points, spin-polarised, 10 steps): 90 s on 16 vCPUs (AMD EPYC).", "r²SCAN single point (16 atoms, 108 k-points, light settings): 37 s on 4 vCPUs (Intel Xeon).", "r²SCAN single point, 67 runs (spin-polarised): from 13 s (16 atoms, 108 k-points, light settings) to 3.9 min (32 atoms, 54 k-points, light settings) on 16 vCPUs, summing to 43 min.", "r²SCAN single point with band energies (16 atoms, 288 k-points, bands at 146 k-points, spin-polarised): 3.8 min on 16 vCPUs (Intel Xeon).", "r²SCAN single point with density of states (16 atoms, 64 k-points, 512-point k-mesh for the density of states, spin-polarised): 52 s on 16 vCPUs (Intel Xeon).", "r²SCAN+SOC single point with density of states (16 atoms, 64 k-points, 512-point k-mesh for the density of states): 2.7 min on 16 vCPUs (Intel Xeon).", "Together these used 14 vCPU-hours."]}}